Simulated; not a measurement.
{"formula": "Cs2ZrP2", "space_group": "Ibam", "property": "electric field gradients and quadrupole couplings", "method": {"name": "r²SCAN+rVV10", "program": "dft", "known_error": "In our tests on 74 crystals, 83 quadrupole couplings of various elements lay typically 10% from the measured ones, and within 25% four times in five, though small ones can be far off."}, "notes": ["The gradients are for atoms at rest. Vzz is the tensor's principal value of largest size. A coupling is the size of eQVzz/h, for the isotope's tabulated quadrupole moment Q (Stone, IAEA, INDC(NDS)-0833, 2021)."], "caution": "The crystal's structure or ground state is in some doubt; see the notes after the results.", "structure": {"cell": {"a": 7.713, "b": 14.147, "c": 6.825}, "sites": [["Cs", "8j", 0.1361, 0.3449, 0], ["Zr", "4a", 0, 0, 0.25], ["P", "8j", 0.1734, 0.0931, 0]], "relaxed_in": "r²SCAN+rVV10", "starting_structure": "a guess, made by putting other elements into another crystal's structure, and relaxing or resizing it with learned potentials"}, "values": {"sites": {"Cs": {"Vzz_1e21_V_per_m2": -6.26, "asymmetry": 0.78, "Vzz_axis": "towards a neighbouring P", "isotope": "133Cs", "quadrupole_coupling_size_MHz": 0.519, "highest_NQR_line_MHz": 0.104}, "Zr": {"Vzz_1e21_V_per_m2": -11.8, "asymmetry": 0.08, "isotope": "91Zr", "quadrupole_coupling_size_MHz": 50.0, "highest_NQR_line_MHz": 15.0}, "P": {"Vzz_1e21_V_per_m2": 4.16, "asymmetry": 0.3}}}, "ground_state": {"method": "r²SCAN+rVV10", "program": "dft", "energy_above_hull_meV_per_atom": 15, "magnetic_order": "none"}, "notes_on_the_results": {"notes": ["The remaining notes are on the crystal's structure and ground state.", "At its size, the gap in r²SCAN+rVV10 is typically 20 to 40% too narrow, by our tests, and can be under half the real one."]}, "run_times": {"this_property": ["r²SCAN+rVV10 single point with electric field gradients (10 atoms, 120 k-points): 45 s on 4 vCPUs (Intel Xeon)."]}}